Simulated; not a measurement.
{"formula": "NaSbF4", "space_group": "P2_1/c", "property": "refractive index and optical absorption", "method": {"name": "r²SCAN+rVV10 by independent particles, moved to HSE06's gap, without excitons, local fields, phonons or spin–orbit coupling", "program": "dft", "known_error": "In our tests on 54 crystals with direct gaps over 1.2 eV, it missed the refractive index measured below the gap by 3% on average, while Abbe numbers were about a quarter too high, and absorption near the edge was often only half the measured."}, "notes": ["Local fields would lower the index and the absorption most for light polarised perpendicular to its layers. In our tests on four layered semiconductors, that index less the one within the layers was 0.2 to 0.6 too high, so a large birefringence may be half the real one, and a small one many times too small or of the wrong sign. If p, d or f levels of Sb form a band edge, spin–orbit coupling mixes them, which can shrink the spread between polarisations.", "The onsets rest on HSE06's gap, which is too narrow in such halides, and leave out excitons, which lower a real edge and so take back part of that error. In our tests on five, that gap lay from 1.5 eV under the measured edge of absorption to 0.3 above it.", "The remaining notes are on the crystal's structure and ground state.", "The gap of a halide in r²SCAN+rVV10 is typically 25 to 35% too narrow, by our tests."], "caution": "The crystal's structure or ground state is in some doubt; see the notes after the results.", "structure": {"cell": {"a": 7.87, "b": 5.316, "c": 8.486, "beta": 97.54}, "sites": [["Na", "4e", 0.1221, 0.2203, 0.1478], ["Sb", "4e", 0.336, 0.7366, 0.3709], ["F", "4e", 0.1221, 0.5653, 0.8488], ["F", "4e", 0.1631, 0.0353, 0.9166], ["F", "4e", 0.2623, 0.5997, 0.157], ["F", "4e", 0.394, 0.0449, 0.2332]], "relaxed_in": "r²SCAN+rVV10", "starting_structure": "a measured one from the Crystallography Open Database"}, "values": {"refractive_index_at_long_wavelengths": 1.6, "electronic_permittivity": 2.56, "refractive_index_at_589_nm": 1.63, "refractive_index_at_589_nm_by_polarisation": {"at 47° from a": 1.57, "at 39° from c": 1.64, "along b": 1.66}, "birefringence_at_long_wavelengths": 0.07, "birefringence_at_589_nm": 0.08, "abbe_number": 36, "onset_of_direct_absorption_at_1_per_μm_eV": 5.72, "onset_above_band_gap_eV": 0.15, "onset_of_direct_absorption_at_10_per_μm_eV": 5.78, "direct_absorption_at_589_nm_per_μm": 0, "efficiency_of_an_ideal_solar_cell_0.5_μm_thick_by_direct_absorption_percent": 0.0}, "ground_state": {"method": "r²SCAN+rVV10", "program": "dft", "energy_above_hull_meV_per_atom": 0, "magnetic_order": "none"}, "notes_on_the_results": {"notes": ["Every transition is moved up by 0.85 eV, which makes the least direct gap 5.72 eV, as in HSE06. The band gap in HSE06 is 5.57 eV, and without phonons nothing is absorbed between the two.", "The transition across r²SCAN+rVV10's least direct gap, at Γ, is allowed: its Kane energy 2|p|²/m is 2.10 eV, as a mean over polarisations.", "Some polarisation reaches 1 per μm at 5.72 eV, and at 6.02 eV all of them do, a spread of 0.30 eV. The first polarisation lies along b and the last at 44° from c, 90° apart.", "Up to 13 eV, the mean ε₂, smoothed, has peaks of 3.1 at 6.7 eV, 2.5 at 7.4 eV, 2.5 at 8.1 eV and 1.8 at 10.6 eV.", "The remaining notes are on the crystal's structure and ground state.", "Its volume ends 8% smaller than in the measured structure from which it began. The calculation leaves out thermal and zero-point expansion.", "Learned potentials relaxed some other structures of this formula and put them higher, and DFT didn't calculate them, so one may still be lower."]}, "run_times": {"this_property": ["HSE06 single point with band energies (24 atoms, 18 k-points, bands at 9 k-points): 50 s on 16 vCPUs (AMD EPYC).", "r²SCAN+rVV10 single point with independent-particle optics, 2 runs (24 atoms, 48 k-points): 18 s (1 k-point for the optics, 47 empty bands) and 4.6 min (75 empty bands) on 16 vCPUs (AMD EPYC).", "Together these used 91 vCPU-minutes."]}}